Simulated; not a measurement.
{"formula": "CsPbAs", "space_group": "R3m", "property": "effective masses", "method": {"name": "r²SCAN+rVV10 without spin–orbit coupling or phonons, as the bare bands' conductivity masses, averaged over each edge's carriers at 300 K", "program": "The DFT code and BoltzTraP2 26.3.1"}, "notes": ["A carrier's mass is the harmonic mean over directions.", "The distance to the next band is the least at one k-point, among the states within 0.1 eV of the edge.", "Spin–orbit coupling on its heavy atoms can change the masses markedly.", "Coordinates of k are in the reciprocal axes of the conventional cell.", "The remaining notes are on the crystal's structure and ground state.", "The ground state's two gaps alone don't show whether spin–orbit coupling has inverted the bands.", "Without spin–orbit coupling, the gap in r²SCAN+rVV10 of a compound of Pb, Bi or Po can be far wider than the real one, as it is in PbTe and Bi₂Te₃.", "With spin–orbit coupling a gap in r²SCAN+rVV10 is usually too narrow, unless the bands are inverted, so it needn't be nearer the real one than the gap without."], "caution": "Some of these results are doubtful; see the notes after them.", "structure": {"cell": {"a": 4.341, "c": 20.375}, "sites": [["Cs", "3a", 0, 0, 0], ["Pb", "3a", 0, 0, 0.4832], ["As", "3a", 0, 0, 0.2148]], "relaxed_in": "r²SCAN+rVV10", "starting_structure": "a calculated one from the Alexandria database"}, "values": {"electron_mass_mₑ": 0.4, "electron_masses_by_direction_mₑ": {"in the ab plane": 0.3, "along c": 1.1}, "electron_density_of_states_mass_mₑ": 0.5, "effective_density_of_conduction_states_at_300_K_per_cm3": 9e+18, "conduction_bottom_at": "zone-boundary point k = (0, 0, 1.5)", "distance_to_the_next_conduction_band_eV": 1.42, "hole_mass_mₑ": 0.44, "hole_masses_by_direction_mₑ": {"in the ab plane": 0.51, "along c": 0.33}, "hole_density_of_states_mass_mₑ": 1.5, "effective_density_of_valence_states_at_300_K_per_cm3": 4.6e+19, "valence_top_at": "near k = (0.05, 0.05, 1.5)", "distance_to_the_next_valence_band_eV": 0.7}, "ground_state": {"method": "r²SCAN+rVV10", "program": "dft", "energy_above_hull_meV_per_atom": 17, "magnetic_order": "none"}, "notes_on_the_results": {"notes": ["Spin–orbit coupling may invert these bands, which would make these masses false.", "The remaining notes are on the crystal's structure and ground state.", "The crystal lies 17 meV per atom above another structure of this formula, one built by analogy with a form of CsPbSb, in space group C2/m."], "on_the_method": {"known_error": "Spin–orbit coupling takes much of this crystal's gap, so these masses can be far off, which our tests don't cover."}}, "run_times": {"this_property": ["r²SCAN+rVV10 single point with band energies, 7 runs (3 atoms, 196 k-points): from 5 s (bands at 1 k-point) to 36 s (bands at 320 k-points) on 4 vCPUs (Intel Xeon), summing to 1.8 min.", "BoltzTraP2, band interpolation and Boltzmann transport (3 atoms, 2 bands, 709 irreducible k-points): 30 s on 4 vCPUs (Intel Xeon).", "Together these used 9.3 vCPU-minutes."]}}